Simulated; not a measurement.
{"formula": "YPdGa6", "space_group": "P4/mmm", "property": "relaxed structure and formation energy", "method": {"name": "r²SCAN", "program": "dft", "known_error": "On alloys and other crystals with few anions or none in our tests, it missed measured formation enthalpies by 0.05 eV per atom and volumes by 1.5% on average. Its competing phases and elements may have used any of our builds. Put on one zero, their energies agreed within 0.13 meV per atom in nine of ten, but about one magnetic run in fifty ended in another state."}, "notes": ["A learned potential took the relaxation's first steps, and DFT finished it. No distortion of lower symmetry was looked for, except any that an order of spins or orbitals brings, so the crystal may be unstable against one.", "The hull is built from a list of measured and predicted phases of these elements, in the same method. Most of those were relaxed by a learned potential and then loosely by DFT, which in a few left the potential's cell as it was.", "In our tests the cohesive energies of 22 transition metals missed by 0.4 eV per atom on average, and a compound carries its elements' errors in proportion.", "The states at the Fermi level are averaged over about 0.1 eV.", "A label such as Ga1 counts that element's sites, in the structure's order.", "The formation energy is relative to hcp Y (ferromagnetic in r²SCAN, unlike the real metal; the moments lower that metal by about 40 meV per Y atom), fcc Pd (ferromagnetic in r²SCAN, unlike the real metal; the moments lower that metal by about 10 meV per Pd atom) and α-Ga.", "Our list of phases has no other structure of this formula, so none was compared."], "structure": {"cell": {"a": 4.287, "c": 7.964}, "sites": [["Y", "1a", 0, 0, 0], ["Pd", "1b", 0, 0, 0.5], ["Ga", "2h", 0.5, 0.5, 0.1489], ["Ga", "4i", 0, 0.5, 0.3264]], "relaxed_in": "r²SCAN", "before_relaxation": {"source": "a calculated one from the Open Quantum Materials Database", "space_group": "P4/mmm", "cell": {"a": 4.372, "c": 7.943}, "sites": [["Y", "1a", 0, 0, 0], ["Pd", "1b", 0, 0, 0.5], ["Ga", "2h", 0.5, 0.5, 0.1504], ["Ga", "4i", 0, 0.5, 0.3263]]}}, "values": {"formation_energy_eV_per_atom": -0.467, "energy_above_hull_meV_per_atom": 18, "cohesive_energy_eV_per_atom": 3.62, "band_gap_eV": 0.0, "states_at_fermi_level_per_eV_per_atom": 0.27, "unenhanced_sommerfeld_coefficient_mJ_per_K2_per_mol_of_atoms": 0.63, "density_g_per_cm3": 6.96, "volume_Å3_per_atom": 18.29, "magnetic_order": "none", "dimensions_of_bonding": 3, "is_polar": false, "nearest_neighbours_Å": {"Ga–Ga": 2.37, "Pd–Ga": 2.55, "Y–Ga": 3.25}, "neighbours": {"Y": "16 Ga (8 at 3.25 and 8 at 3.37 Å)", "Pd": "8 Ga at 2.55 Å [cube]", "Ga1": "5 Ga (1 at 2.37 and 4 at 2.57 Å) and 4 Y at 3.25 Å", "Ga2": "2 Pd at 2.55 Å, 7 Ga (2 at 2.57, 1 at 2.77 and 4 at 3.03 Å) and 2 Y at 3.37 Å"}, "shortest_distances_of_other_pairs_Å": {"Y–Pd": 3.98}, "lowest_mixture_of_other_formulas": [{"formula": "Y2PdGa12", "space_group": "P4/nbm", "share_of_atoms": 0.597, "formation_energy_eV_per_atom": -0.422, "structure_is_by_analogy": true}, {"formula": "YPd3Ga8", "space_group": "R-3m", "share_of_atoms": 0.273, "formation_energy_eV_per_atom": -0.564, "structure_is_by_analogy": true}, {"formula": "Y4Pd3Ga16", "space_group": "P4/mmm", "share_of_atoms": 0.131, "formation_energy_eV_per_atom": -0.608, "structure_is_from": "Alexandria"}], "energy_above_that_mixture_meV_per_atom": 18}, "notes_on_the_results": {"notes": ["The relaxed crystal is itself among the listed phases, one built by analogy with a form of CePdGa₆.", "No moments survive from a start with parallel spins."]}, "run_times": {"relaxation_and_ground_state": ["The learned potential PET-MAD, first guess at the structure, which DFT may not use (8 atoms): 14 s on 4 vCPUs (AMD EPYC).", "r²SCAN single point, 4 runs (8 atoms): from 7 s (216 k-points, light settings) to 18 s (576 k-points) on 4 vCPUs (AMD EPYC), summing to 46 s.", "r²SCAN relaxation (8 atoms, 294 k-points, 6 steps): 22 s on 4 vCPUs (AMD EPYC).", "r²SCAN relaxation (8 atoms, 576 k-points, 6 steps): 10 s on 16 vCPUs (AMD EPYC).", "r²SCAN single point with band energies (8 atoms, 294 k-points, bands at 160 k-points): 18 s on 4 vCPUs (AMD EPYC).", "Together these used 9.3 vCPU-minutes."]}}